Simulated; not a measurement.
{"fragment": "Al(C2H5)3", "formula": "AlC6H15", "covered_by": "CH3O*, 12 in the cell, or 8.6 a nm²", "face": "Al₃Ta(110)", "about": "Part of a network of reactions for the thermal atomic layer deposition of Al3Ta on itself. The slab was cut from the crystal at rev-vdW-DF2's lattice (a = 3.846, c = 8.550 Å), and is 8.1 Å thick, with its lowest 57% of atoms held and Al outermost. In rev-vdW-DF2 it had the lowest surface energy of 23 endings of 9 low-index faces that aren't polar, each in its smallest cell, at chemical potentials midway between those of the film's equilibria with its two neighbouring solids. In rev-vdW-DF2's tests of this slab with Cl, CO and an adatom, a finer k-mesh than the energies' moved an energy of adsorption by up to 0.01 eV (0.7%), a wider cell (where the site was the same) by 0.01 eV (0.6%), and more held layers by 0.04 eV (2.3%), where the percentages are of those energies' mean size.", "method": "Plane-wave PAW DFT in our DFT code. rev-vdW-DF2 made the structures and vibrations, from starts that learned potentials proposed, and r²SCAN+rVV10, optB88-vdW and RPBE are single points on those structures. optB88-vdW is close kin to rev-vdW-DF2, so their agreement shows little. RPBE has no dispersion, so it binds large fragments too weakly, to the slab and to each other. A star marks what is adsorbed. Energies are electronic, with no zero-point energy unless they say so. PET-MAD ran with D3 dispersion. The slab is Al66Ta18, with its lowest 48 atoms held, in a cell of 1.40 nm² by 27.5 Å, with a dipole correction. Its k-mesh is 2×2 shifted for structures and 3×3 for energies, which are extrapolated from a Gaussian smearing of 0.2 eV. Each energy had a search for lower electronic states. rev-vdW-DF2's also tested for a magnet, and the other methods have spin only where it found one. In a bond or a structure the slab's atoms are marked (s) and the layer's (l), and z is from the slab's highest atom under the layer alone. Atoms count as bonded within 1.22 times the sum of their covalent radii plus 0.1 Å, and hollows of different stacking aren't told apart. Wavenumbers are with the slab held still, so by the reduced mass the stretch of a bond to one of its atoms is too low, by up to about half where that atom is much the lighter. The layer is held still too, so the stretch of a heavy atom's bond to one of its light atoms can be several times too low. The layer's copies are spectators, and whatever the equation names is added to them. Every structure has that same count, which stay whole on the slab but are arranged anew, and its energy is taken against the layer alone, as its own search arranged it, which needn't be the lowest way. What is added can squeeze the spectators into the rest of a small cell, which can cost more than on a wide face at this coverage. Only a metal atom that is added, bare or in a complex, may bond to spectators, and not if one of its ligands is their like. Any other bond to one counts as another species, and so as another step. Whether such a layer would form, or last at a process's temperature, isn't tested here.", "the_layer_alone_in_rev-vdW-DF2": {"copies_by_their_bonds": {"O to 2 Al": 12}}, "known_errors": ["Against 9 binding energies of H, O and small molecules on Ru, Rh and Ir, derived from measurements, the mean absolute error was 0.33 eV (29% of the mean size) in rev-vdW-DF2, 0.49 (43%) in r²SCAN+rVV10, 0.33 (29%) in optB88-vdW and 0.29 (25%) in RPBE. In rev-vdW-DF2, all of them were too strong. RPBE's error is mostly that of NH₃ and two alkanes, which it binds too weakly or not at all. In rev-vdW-DF2, 7 differences between them of over 0.2 eV (0.61 on average) were 25% off, and 100% had the right sign. So rev-vdW-DF2 missed our pass mark (0.2 eV and 25%, with differences under 50% off and 85% right in sign). Trends between faces are barely tested. No measured case had a halogen, a precursor or a large ligand, or was on Mo or a compound.", "In all 26 whole reactions that were checked against tabulated enthalpies (of metal halides, carbonyls and RuO₄), all four methods put the way from the gaseous precursor to the film too far uphill, by a mean 1.6 to 1.9 eV a molecule (47% to 57% of the mean size). Their spread doesn't show this error, and how it's shared among the steps is unknown.", "That check is of clean faces. Among spectators only two values were checked, water's binding among O on Ru and CO's barrier to burning among O on Rh (with 0.44 of a layer, against the measured 0.5), and the mean absolute error was 0.18 eV (20% of the mean size) in rev-vdW-DF2, 0.33 (37%) in r²SCAN+rVV10, 0.18 (21%) in optB88-vdW and 0.27 (30%) in RPBE. These are too few for a pass.", "A lower arrangement may exist. A fragment that is no step's reactant has seldom had such a start.", "Of 161 random states and tops on covered faces, a search twice as long from another seed found one lower by over 0.1 eV for 29 (18%), by 1.12 eV at most, and only a higher one for 25. It found one for 1 of the 2 that had none.", "In 14 random cases with no spin in the narrower cells, VASP's r²SCAN+rVV10 gave the saddles' heights over their two ends within 0.008 eV of this program's on average (1.0% of their mean size), and 0.04 eV at worst."], "search": "The learned potential PET-MAD relaxed 56 starts, and then 64 changes to the lowest. The starts brought the free molecule down onto the layer or into a hole in it, or took its poses from the clean face, so a lower form may lie behind a barrier. Some were set aside, as one of the slab's atoms left its site (10 starts). Another learned potential relaxed the lowest again. DFT relaxed 5 of the proposed structures.", "reaction": "Al(C2H5)3(g) → Al(C2H5)3*", "its_energy_eV": {"covered": {"rev-vdW-DF2": -0.62, "r²SCAN+rVV10": -0.68, "optB88-vdW": -0.86, "RPBE": 0.37, "range": "1.23 eV, 194% of their mean size (0.24 eV without RPBE)", "signs": "differ, but only by RPBE's"}, "clean": {"rev-vdW-DF2": -1.42, "r²SCAN+rVV10": -1.61, "optB88-vdW": -1.39, "RPBE": -0.05}}, "rise_from_the_clean_face_eV": {"rev-vdW-DF2": 0.8, "r²SCAN+rVV10": 0.93, "optB88-vdW": 0.53, "RPBE": 0.42, "range": "0.51 eV, 76% of their mean size (0.40 eV without RPBE)", "signs": "agree"}, "in_rev-vdW-DF2": {"bonded": "it lies clear of the slab", "bonded_on_the_clean_face": "Al to 2 Al and 1 Ta; C to 1 Al (×2)", "bonds_to_the_slab_Å": "none, and the nearest contact is 4.71 Å", "own_bonds_Å": {"Al1–C2": 1.98, "C2–C5": 1.54, "Al1–C9": 1.98, "C9–C12": 1.54, "Al1–C16": 1.98, "C16–C19": 1.54}, "bader_charge_e": -0.0, "bader_charges_e": {"Al1": 2.22, "C2": -0.67, "C5": 0.04, "C9": -0.67, "C12": 0.04, "C16": -0.67, "C19": 0.04}, "work_function_eV": {"the_layer_alone": 2.62, "with_it": 2.73}, "wavenumbers_cm-1": "33 43 51 57 74 78 92 93 95 101 109 132 185 206 209 249 302 312 460 506 520 611 625 636 886 887 913 925 936 938 983 994 996 1175 1181 1182 1211 1211 1216 1365 1365 1366 1389 1391 1395 1444 1446 1447 1455 1456 1458 2884 2899 2902 2918 2919 2922 2928 2929 2931 2966 2968 2970 2982 2986 2987", "to_the_nearest_spectators_Å": ["H17–H(l) 2.30", "H3–H(l) 2.37", "H15–H(l) 2.37"], "structure_Å": "Al1 0.00 0.00 5.51; C2 -0.30 -1.96 5.54; H3 -0.84 -2.24 4.62; H4 -1.03 -2.16 6.35; C5 0.94 -2.85 5.72; H6 1.45 -2.64 6.67; H7 1.68 -2.68 4.92; H8 0.69 -3.92 5.71; C9 1.84 0.74 5.51; H10 2.49 0.08 6.12; H11 2.25 0.65 4.49; C12 1.97 2.20 5.99; H13 1.67 2.31 7.04; H14 3.00 2.58 5.90; H15 1.32 2.88 5.41; C16 -1.53 1.24 5.72; H17 -1.36 2.14 5.11; H18 -1.48 1.60 6.77; C19 -2.94 0.68 5.46; H20 -3.74 1.41 5.67; H21 -3.06 0.37 4.40; H22 -3.15 -0.22 6.07; H(l) -0.44 2.90 3.15; H(l) -2.29 -1.59 2.87; H(l) 2.30 2.93 3.25"}, "notes": ["Al(C2H5)3* is bound differently on the clean face (Al to 2 Al and 1 Ta; C to 1 Al (×2)), so the two faces' values are of unlike states."], "doubts": ["Some of these results are doubtful; see the notes after them."], "notes_on_the_results": {"doubts": ["In rev-vdW-DF2 1 of 5 starts of Al(C2H5)3* on the clean face didn't stay as they were. The lowest of those became Al(C2H5)2* + C2H5*, 0.01 eV above the given state, which may be short-lived.", "On PET-MAD 37 of 112 starts of Al(C2H5)3* on the clean face broke up, so it may split as it lands. Its state is only the lowest that stayed whole."]}, "run_times": ["a search for a fragment's layers with the learned potential PET-MAD (194 atoms): 5,577 s on 16 vCPUs (Intel Xeon).", "anneals by molecular dynamics, and relaxations with a learned potential, and not DFT (144 atoms): 123 s on one shared H100.", "relaxations with a learned potential, and not DFT, 2 runs (144 to 166 atoms): 2 to 3 s each on one shared H100.", "rev-vdW-DF2 relaxation of a slab in our DFT code, 9 runs (144 to 166 atoms): 118 to 862 s each on 16 vCPUs (AMD EPYC, Intel Xeon).", "rev-vdW-DF2 single point on a slab in our DFT code, with a search for lower electronic states, 7 runs (144 to 166 atoms): 50 to 1,169 s each on 16 vCPUs (AMD EPYC, Intel Xeon).", "a search for a fragment's poses with the learned potential PET-MAD (106 atoms): 1,658 s on 16 vCPUs (AMD EPYC).", "a search for a fragment's poses among spectators with the learned potential PET-MAD (166 atoms): 2,642 s on 16 vCPUs (AMD EPYC).", "r²SCAN+rVV10 single point on a slab in our DFT code, with a search for lower electronic states, 4 runs (144 to 166 atoms): 189 to 276 s each on 16 vCPUs (AMD EPYC).", "optB88-vdW single point on a slab in our DFT code, with a search for lower electronic states, 4 runs (144 to 166 atoms): 82 to 117 s each on 16 vCPUs (AMD EPYC, Intel Xeon).", "RPBE single point on a slab in our DFT code, with a search for lower electronic states, 4 runs (144 to 166 atoms): 48 to 66 s each on 16 vCPUs (AMD EPYC).", "rev-vdW-DF2 force constants of an adsorbate by finite differences in our DFT code, 4 runs (166 atoms): 573 to 1,867 s each on 16 vCPUs (AMD EPYC, Intel Xeon).", "rev-vdW-DF2 relaxation with a molecule's height held in our DFT code, with the learned potential PET-MAD choosing the steps, 2 runs (166 atoms): 195 to 362 s each on 16 vCPUs (AMD EPYC)."]}